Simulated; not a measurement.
{"formula": "C3H3O3N3", "space_group": "C2/c", "property": "electric field gradients and quadrupole couplings", "method": {"name": "r²SCAN+rVV10", "program": "dft", "known_error": "In our tests on 74 crystals, 83 quadrupole couplings of various elements lay typically 10% from the measured ones, and within 25% four times in five, though small ones can be far off."}, "notes": ["The gradients are for atoms at rest. Vzz is the tensor's principal value of largest size. A coupling is the size of eQVzz/h, for the isotope's tabulated quadrupole moment Q (Stone, IAEA, INDC(NDS)-0833, 2021). A site's number counts its element's sites in the structure's order.", "Our tests had no ²H, and no ¹⁴N in a molecule. Where water or a CH₃, NH₃ or NH₄ group turns, a measured coupling is an average, and can be far smaller.", "The remaining notes are on the crystal's structure and ground state.", "In a crystal of molecules, the gap in r²SCAN+rVV10 was typically 35 to 45% narrower than by G₀W₀ in our tests."], "structure": {"cell": {"a": 7.588, "b": 6.718, "c": 8.958, "beta": 89.24}, "sites": [["C", "4e", 0, 0.0841, 0.25], ["C", "8f", 0.1001, 0.397, 0.3545], ["H", "4e", 0, 0.6438, 0.25], ["H", "8f", 0.17, 0.1178, 0.4273], ["O", "4e", 0, 0.9026, 0.25], ["O", "8f", 0.1878, 0.4903, 0.4445], ["N", "4e", 0, 0.4913, 0.25], ["N", "8f", 0.095, 0.1934, 0.3501]], "relaxed_in": "r²SCAN+rVV10", "starting_structure": "a measured one from the Crystallography Open Database"}, "values": {"sites": {"C1": {"Vzz_1e21_V_per_m2": 2.51, "asymmetry": 0.59}, "C2": {"Vzz_1e21_V_per_m2": 2.54, "asymmetry": 0.57}, "H1": {"Vzz_1e21_V_per_m2": 2.91, "asymmetry": 0.17, "isotope": "2H", "quadrupole_coupling_size_MHz": 0.201, "highest_NQR_line_MHz": 0.159}, "H2": {"Vzz_1e21_V_per_m2": 2.56, "asymmetry": 0.22, "isotope": "2H", "quadrupole_coupling_size_MHz": 0.177, "highest_NQR_line_MHz": 0.142}, "O1": {"Vzz_1e21_V_per_m2": -13.8, "asymmetry": 0.56, "isotope": "17O", "quadrupole_coupling_size_MHz": 8.54, "highest_NQR_line_MHz": 2.43}, "O2": {"Vzz_1e21_V_per_m2": -13.0, "asymmetry": 0.6, "isotope": "17O", "quadrupole_coupling_size_MHz": 8.03, "highest_NQR_line_MHz": 2.27}, "N1": {"Vzz_1e21_V_per_m2": -6.81, "asymmetry": 0.47, "Vzz_axis": "at 90° to the line to its nearest atom, an H", "isotope": "14N", "quadrupole_coupling_size_MHz": 3.37, "highest_NQR_line_MHz": 2.92}, "N2": {"Vzz_1e21_V_per_m2": -6.68, "asymmetry": 0.52, "Vzz_axis": "at 89° to the line to its nearest atom, an H", "isotope": "14N", "quadrupole_coupling_size_MHz": 3.3, "highest_NQR_line_MHz": 2.91}}}, "ground_state": {"method": "r²SCAN+rVV10", "program": "dft", "energy_above_hull_meV_per_atom": 0, "magnetic_order": "none"}, "notes_on_the_results": {"notes": ["By Löwdin's projections, N1's p orbital along the axis of Vzz holds 1.57 electrons, and the two across it 1.25 each on average; N2's p orbital along the axis of Vzz holds 1.57 electrons, and the two across it 1.25 each on average. These counts move charge from anions to cations, so they compare only between sites with like neighbours, and to about 0.03 electron. In our tests such counts followed large changes of a gradient, but not always those of about 10%.", "The remaining notes are on the crystal's structure and ground state.", "Its volume ends 6% smaller than in the measured structure from which it began. The calculation leaves out thermal and zero-point expansion."]}, "run_times": {"this_property": ["r²SCAN+rVV10 single point with electric field gradients (24 atoms, 192 k-points): 8 s on 16 vCPUs (AMD EPYC).", "r²SCAN+rVV10 single point (24 atoms, 192 k-points): 14 s on 16 vCPUs (AMD EPYC).", "Together these used 5.9 vCPU-minutes."]}}